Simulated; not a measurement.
{"formula": "MgCu5Al2", "space_group": "P4/mmm", "property": "relaxed structure and formation energy", "method": {"name": "r²SCAN", "program": "dft", "known_error": "On alloys and other crystals with few anions or none in our tests, it missed measured formation enthalpies by 0.05 eV per atom and volumes by 1.5% on average. Its competing phases and elements may have used any of our builds. Put on one zero, their energies agreed within 0.13 meV per atom in nine of ten, but about one magnetic run in fifty ended in another state."}, "notes": ["A learned potential took the relaxation's first steps, and DFT finished it. No distortion of lower symmetry was looked for, except any that an order of spins or orbitals brings, so the crystal may be unstable against one.", "The hull is built from a list of measured and predicted phases of these elements, in the same method. Most of those were relaxed by a learned potential and then loosely by DFT, which in a few left the potential's cell as it was.", "In our tests the cohesive energies of 22 transition metals missed by 0.4 eV per atom on average, and a compound carries its elements' errors in proportion.", "The states at the Fermi level are averaged over about 0.1 eV.", "A label such as Cu1 counts that element's sites, in the structure's order.", "The formation energy is relative to hcp Mg, fcc Cu and fcc Al.", "Our list of phases has no other structure of this formula, so none was compared."], "values": {"formation_energy_eV_per_atom": -0.168, "energy_above_hull_meV_per_atom": 60, "cohesive_energy_eV_per_atom": 3.71, "band_gap_eV": 0.0, "states_at_fermi_level_per_eV_per_atom": 0.24, "unenhanced_sommerfeld_coefficient_mJ_per_K2_per_mol_of_atoms": 0.56, "density_g_per_cm3": 6.35, "volume_Å3_per_atom": 12.94, "magnetic_order": "none", "dimensions_of_bonding": 3, "is_polar": false, "nearest_neighbours_Å": {"Cu–Al": 2.52, "Cu–Cu": 2.52, "Mg–Cu": 2.61}, "neighbours": {"Mg": "8 Cu at 2.61 Å and 6 Al (4 at 2.95 and 2 at 2.97 Å)", "Cu1": "8 Cu at 2.52 Å and 6 Al (4 at 2.95 and 2 at 2.97 Å)", "Cu2": "7 Cu (2 at 2.52, 1 at 2.81 and 4 at 2.95 Å), 4 Al (2 at 2.52 and 2 at 2.61 Å) and 2 Mg at 2.61 Å", "Al1": "12 Cu (8 at 2.52 and 4 at 2.95 Å) and 2 Mg at 2.97 Å", "Al2": "10 Cu (8 at 2.61 and 2 at 2.97 Å) and 4 Mg at 2.95 Å"}, "lowest_mixture_of_other_formulas": [{"formula": "Cu9Al4", "space_group": "P-43m", "share_of_atoms": 0.542, "formation_energy_eV_per_atom": -0.23, "structure_is_from": "the Materials Project"}, {"formula": "Mg2Cu3Al", "space_group": "P6_3/mmc", "share_of_atoms": 0.375, "formation_energy_eV_per_atom": -0.232, "structure_is_from": "Alexandria"}, {"formula": "Cu3Al", "space_group": "Pmmn", "share_of_atoms": 0.083, "formation_energy_eV_per_atom": -0.199, "structure_is_from": "the Materials Project"}], "energy_above_that_mixture_meV_per_atom": 60}, "structure": {"cell": {"a": 4.175, "c": 5.937}, "sites": [["Mg", "1a", 0, 0, 0], ["Cu", "1d", 0.5, 0.5, 0.5], ["Cu", "4i", 0, 0.5, 0.2631], ["Al", "1b", 0, 0, 0.5], ["Al", "1c", 0.5, 0.5, 0]], "relaxed_in": "r²SCAN", "before_relaxation": {"source": "a calculated one from the Open Quantum Materials Database", "space_group": "P4/mmm", "cell": {"a": 4.202, "c": 5.94}, "sites": [["Mg", "1a", 0, 0, 0], ["Cu", "1d", 0.5, 0.5, 0.5], ["Cu", "4i", 0, 0.5, 0.2609], ["Al", "1b", 0, 0, 0.5], ["Al", "1c", 0.5, 0.5, 0]]}}, "notes_on_the_results": {"notes": ["No lower state came from starting with parallel spins."]}, "run_times": {"relaxation_and_ground_state": ["The learned potential PET-MAD, first guess at the structure, which DFT may not use (8 atoms): 16 s on 4 vCPUs (AMD EPYC).", "r²SCAN single point, 5 runs (8 atoms): from 5 s (294 k-points, light settings) to 13 s (864 k-points) on 4 vCPUs (AMD EPYC), summing to 42 s.", "r²SCAN relaxation (8 atoms, 392 k-points, 8 steps): 21 s on 4 vCPUs (AMD EPYC).", "r²SCAN relaxation (8 atoms, 864 k-points, 7 steps): 12 s on 16 vCPUs (AMD EPYC).", "r²SCAN single point with band energies (8 atoms, 490 k-points, bands at 207 k-points): 16 s on 4 vCPUs (AMD EPYC).", "Together these used 9.5 vCPU-minutes."]}}